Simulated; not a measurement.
{"formula": "V2Te2O9", "space_group": "P2_1/c", "property": "point defect", "of": {"defect": "interstitial Te"}, "method": {"name": "DD-RSH-CAM supercell at one k-point, with the atoms held where r²SCAN left them after a search in PBEsol, and corrected for its size", "program": "Our DFT code for the hybrid's energies, with VASP 6.6.1 for the search and the defect's orbitals, our DFT code for the band gap and the permittivities, and pydefect 0.10.1 for the correction", "known_error": "This sort of defect wasn't checked systematically, but donors' levels deeper than 0.1 eV were 0.4 eV from measured ones on average, and anion vacancies' 0.2 eV. Those checks against measurement, and any on this hybrid's levels in the notes, took its energies from VASP, and weren't repeated with our DFT code's, which are used here."}, "notes": ["Charges from +4 to −2 were calculated, in a supercell of 104 atoms whose images lie 12.0 Å apart. There, at one mean-value k-point, away from Γ, VASP relaxed 27 defect structures with PBEsol, and then, with r²SCAN, the best at each charge that the defect held. A relaxation stops, often at its first step in the second functional, once it is predicted to gain under 4 meV more in the first or 8 meV in the second, and that gain is counted. One that runs out of steps may have up to 50 meV left. The size correction (after Kumagai and Oba) uses a static permittivity of 14 to 22 by axis.", "The search stops at a charge of +4, though the defect has more electrons to lose. So a level may be missing where the Fermi level is low.", "Each charge's spin was chosen at a k-point that splits degenerate levels, and in PBEsol unless another came close there, so a higher one may be the true one. Only its likeliest places were calculated, so a lower one may have been missed. Only the nearest neighbours are listed, so longer bonds may be left out.", "The remaining notes are on the crystal's structure and ground state.", "In our tests on thirteen oxides of pentavalent V, the gap in r²SCAN was from 13% narrower than the measured one to 30% wider, and more often wider."], "caution": "Some of these results are doubtful; see the notes after them.", "values": {"host_band_gap_eV": 4.29, "stable_charges": null, "transition_levels": [{"charges": "+4/+3", "above_valence_band_eV": 1.42, "below_conduction_band_eV": 2.87}, {"charges": "+3/-1", "above_valence_band_eV": null, "below_conduction_band_eV": null}]}, "structure": {"cell": {"a": 7.23, "b": 9.583, "c": 10.112, "beta": 93.96}, "sites": [["V", "4e", -0.0012, 0.249, 0.0397], ["V", "4e", 0.2915, 0.537, 0.2645], ["Te", "4e", 0.1377, 0.0205, 0.2881], ["Te", "4e", 0.4565, 0.2207, 0.5623], ["O", "4e", 0.0727, 0.6378, 0.57], ["O", "4e", 0.0611, 0.6394, 0.3058], ["O", "4e", 0.0951, 0.0601, 0.6739], ["O", "4e", 0.1695, 0.1512, 0.4292], ["O", "4e", 0.1906, 0.6417, 0.9498], ["O", "4e", 0.2435, 0.1963, 0.125], ["O", "4e", 0.3472, 0.0422, 0.8983], ["O", "4e", 0.4081, 0.7024, 0.2802], ["O", "4e", 0.4452, 0.0418, 0.6433]], "relaxed_in": "r²SCAN", "starting_structure": "a measured one from the Crystallography Open Database"}, "ground_state": {"method": "r²SCAN", "program": "our DFT code", "energy_above_hull_meV_per_atom": 0, "magnetic_order": "none"}, "notes_on_the_results": {"notes": ["VASP then ran DD-RSH-CAM on six of the defect's structures and on the perfect cell, with the atoms held. Those are the states that were stable in r²SCAN or might become so, and the hybrid hasn't tested any other charge. The valence-band top is the perfect cell's highest level, moved by r²SCAN's step from its k-point to the true top, and the gap of 4.3 eV is DD-RSH-CAM's by our DFT code. These values leave out spin–orbit coupling, which hardly changes the ground state's gap. DD-RSH-CAM's share of exact exchange falls from 100% at short range to 20% at long range, which is the inverse of the crystal's electronic permittivity, and is half way between at 0.4 Å. Where a band edge is made of d levels whose shell isn't full, DD-RSH-CAM's gap can be far too wide: by 1 to 3 eV in the monoxides from MnO to NiO (Liu et al., 2020, J. Phys.: Condens. Matter 32, 015502). In our tests it is 0.7 eV too wide in TiO₂, whose shell is empty, and in LiCoO₂, whose cobalt has no moment, it is 6.5 eV where HSE06 gives 4.2. Our DFT code then ran each of VASP's DD-RSH-CAM supercells again, with its own PAW files, starting from VASP's spins, and sought no other spin. The hybrid's energies and forces, the potentials for its size corrections and the perfect cell's levels are all our DFT code's. VASP's runs give only the shapes and heights of the defect's orbitals, which decide whether a state counts, and the atoms' shares of the spin.", "The study in r²SCAN has these doubts. At a charge of −1, but for the move of the conduction-band bottom to HSE06's, electrons are bound hardly more deeply than in the perfect crystal, if at all, and may lie on the host. So that charge isn't counted. The closed shell at a charge of +2 came out unstable beside a stable open one, from whose structure it wasn't started. So a lower form or spin of it may have been missed, and its energy and levels aren't settled. Whether a charge more negative than 0 is stable isn't known, since that turns on an energy that this method can't give. The hybrid ran only on its structures, so a level beside a charge of +2 and −1 isn't settled here either.", "As the Fermi level rises through the gap, the defect's charge seems to go from +4 to +3, then −1. (+4/+3) lies 1.42 eV above the valence-band top and 2.87 eV below the conduction-band bottom. (+3/−1) isn't settled: at a charge of +2, a further electron may well be held like the one before it, but this method can't show by how much. Whatever that state's energy, the charges +3 and +1 cross 2.92 eV above the valence-band top and 1.37 eV below the conduction-band bottom. The charge of −1 may not be stable at all, since the state at a charge of +2 may lie lower.", "Counting from the valence-band top, the study from r²SCAN's energies, in HSE06's gap of 3.2 eV, has (+4/+3) at 1.88 eV; (+3/0) at 2.28 eV; (0/−1) at 2.40 eV. That puts (+4/+3) 1.36 eV, (+3/0) 0.95 eV and (0/−1) 0.83 eV below HSE06's conduction-band bottom. Not all of that study's levels are settled. That study's figures are by VASP.", "At a charge of +4, it has 4 O at 1.88 to 2.18 Å. At a charge of +3, with one unpaired electron and 82% of the atoms' spin on one V, it has 4 O at 1.86 to 2.13 Å. At a charge of −1, with three unpaired electrons and 89% of the atoms' spin on three V, it has 3 O at 1.95 to 2.34 Å.", "At a charge of +3, DD-RSH-CAM leaves a force of 3.7 eV/Å, net of any in the perfect cell, on an atom, so that state might gain up to some tenths of an eV by relaxing.", "These further numbers aren't settled. By DD-RSH-CAM's own states, at +4, +3, +2, +1, 0 and −1, (+3/−1) lies 1.94 eV below the conduction-band bottom, and (+3/+2) lies 0.25 eV inside the conduction band."]}, "run_times": {"this_property": ["Our DFT code, r²SCAN DFPT permittivity and Born charges with their ground state (52 atoms, 24 k-points, further k-points of its own for the field's response): 52 s on 16 vCPUs (AMD EPYC).", "Our DFT code, RPA@r²SCAN dielectric matrix at one q-point with its ground state (52 atoms, 2 k-points, 2,915 empty bands, 100 eV screening cutoff): 3.8 min on 16 vCPUs (AMD EPYC).", "Our DFT code, DD-RSH-CAM single point (52 atoms, 16 k-points): 6.9 min on 32 vCPUs (AMD EPYC).", "Our DFT code, DD-RSH-CAM's screened stand-in single point with band energies (52 atoms, 16 k-points, bands at 3 k-points): 7.7 min on 32 vCPUs (AMD EPYC).", "Our DFT code, r²SCAN single point (52 atoms, 16 k-points): 13 s on 16 vCPUs (AMD EPYC).", "Our DFT code, HSE06 single point with band energies (52 atoms, 16 k-points, bands at 3 k-points): 6.9 min on 32 vCPUs (AMD EPYC).", "Our DFT code, r²SCAN single point with band energies (52 atoms, 36 k-points, bands at 4 k-points): 22 s on 16 vCPUs (AMD EPYC).", "Our DFT code, r²SCAN DFPT Γ-point phonons, permittivity and Born charges with their ground state (52 atoms, 24 k-points, further k-points of its own for the field's response): 5.8 min on 16 vCPUs (AMD EPYC).", "pydefect, finite-size charge corrections, 31 runs: 2 to 3 s each on 4 vCPUs, summing to 73 s.", "pydefect, finite-size charge corrections, 5 runs: 2 to 4 s each on 16 vCPUs (AMD EPYC), summing to 15 s.", "Our DFT code, DD-RSH-CAM single point of a supercell, 6 runs (105 atoms, 1 k-point): from 5.0 min to 21 min (spin-polarised) on 16 vCPUs (Intel Xeon), summing to 62 min.", "Our DFT code, DD-RSH-CAM single point of a supercell (104 atoms, 1 k-point): 7.0 min on 4 vCPUs (Intel Xeon).", "Its runs, timed or not, include those on the perfect crystal, and the semilocal search for the defect's structures."]}}